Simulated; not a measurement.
{"formula": "SrCa2ZnF8", "space_group": "P2/m", "property": "Bader charges", "method": {"name": "r²SCAN, with Bader's analysis of the density", "program": "our DFT code", "known_error": "In our tests on over 100 crystals, our DFT code's and VASP's mean charges of an element differed by 0.01 e in the median, and by about 0.3 e at most, in perchlorates, where our DFT code's match a calculation with all the electrons."}, "notes": ["A Bader charge is not an oxidation state: in a salt it's usually smaller, and in an alloy it also counts how the atoms share the space.", "Our own script averages the atoms' charges, and gives any maximum of the density on a bond between two like atoms of a non-metal or metalloid to those atoms.", "The remaining notes are on the crystal's structure and ground state.", "The gap of a halide in r²SCAN is typically 25 to 35% too narrow, by our tests."], "values": {"mean_charges_e": {"Sr": 1.71, "Ca": 1.69, "Zn": 1.53, "F": -0.83}, "mean_basin_volumes_Å3": {"Sr": 15.6, "Ca": 11.5, "Zn": 9.3, "F": 14.1}}, "structure": {"cell": {"a": 3.96, "b": 7.546, "c": 5.394, "beta": 94.49}, "sites": [["Sr", "1a", 0, 0, 0], ["Ca", "2l", 0.5, 0.2639, 0.5], ["Zn", "1b", 0, 0.5, 0], ["F", "2m", 0.4885, 0, 0.7345], ["F", "2n", 0.4381, 0.5, 0.2313], ["F", "4o", 0.0345, 0.2755, 0.753]], "relaxed_in": "r²SCAN", "starting_structure": "a calculated one from the Alexandria database"}, "ground_state": {"method": "r²SCAN", "program": "our DFT code", "energy_above_hull_meV_per_atom": 68, "magnetic_order": "none"}, "run_times": {"this_property": ["Our DFT code, r²SCAN single point with Bader charges (12 atoms, 240 k-points): 22 s on 4 vCPUs (AMD EPYC)."]}}